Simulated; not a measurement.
{"formula": "Na2SrThF8", "space_group": "I-4m2", "property": "band gap", "method": {"name": "HSE06, without phonons or spin–orbit coupling, but for the values that name the coupling", "program": "dft"}, "notes": ["The change that spin–orbit coupling makes to the gap is from HSE06 made self-consistent with it."], "values": {"band_gap_eV": 9.0, "gap_type": "direct", "valence_top_at": "Γ", "conduction_bottom_at": "Γ", "least_direct_gap_eV": 9.0, "band_gap_with_spin_orbit_eV": 8.98, "least_direct_gap_with_spin_orbit_eV": 8.98}, "structure": {"cell": {"a": 5.6, "c": 11.313}, "sites": [["Na", "2a", 0, 0, 0], ["Na", "2c", 0, 0.5, 0.25], ["Sr", "2b", 0, 0, 0.5], ["Th", "2d", 0, 0.5, 0.75], ["F", "16j", 0.2409, 0.2605, 0.6303]], "relaxed_in": "r²SCAN", "starting_structure": "a calculated one from the Alexandria database"}, "ground_state": {"method": "r²SCAN", "program": "dft", "energy_above_hull_meV_per_atom": 9, "band_gap_eV": 7.61, "band_gap_with_spin_orbit_eV": 7.61, "magnetic_order": "none"}, "notes_on_the_results": {"on_the_method": {"known_error": "In our tests on 19 halides to which it gave over 6 eV, HSE06 was 2 eV narrower than the measured gap on average."}}, "run_times": {"this_property": ["HSE06 single point with band energies (12 atoms, 32 k-points, bands at 3 k-points): 23 s on 16 vCPUs (Intel Xeon).", "HSE06 single point (12 atoms, 3×3×3 k-mesh): 10 s on 16 vCPUs (Intel Xeon).", "HSE06+SOC single point (12 atoms, 3×3×3 k-mesh): 54 s on 16 vCPUs (Intel Xeon).", "Together these used 23 vCPU-minutes."]}}